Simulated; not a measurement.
{"step": "MoCp2* + O* → Mo(Cp)* + cyclo[CH(O)CHCHCHCH]*", "abbreviations": {"Cp": "cyclopentadienyl, C5H5"}, "face": "Mo(321)", "about": "Part of a network of reactions for the thermal atomic layer deposition of Mo on itself. The slab was cut from the crystal at rev-vdW-DF2's lattice (a = 3.149 Å), and is 8.2 Å thick, with its lowest 45% of atoms held. It has narrow (110) terraces, between close-packed steps. In rev-vdW-DF2's tests of this slab with Cl, CO and an adatom, a finer k-mesh than the energies' moved an energy of adsorption by up to 0.02 eV (0.9%), a wider cell (where the site was the same) by 0.010 eV (0.5%), and more held layers by 0.007 eV (0.4%), where the percentages are of those energies' mean size.", "method": "Plane-wave PAW DFT in our DFT code. rev-vdW-DF2 made the structures and vibrations, from starts that learned potentials proposed, and r²SCAN+rVV10, optB88-vdW and RPBE are single points on those structures. optB88-vdW is close kin to rev-vdW-DF2, so their agreement shows little, and RPBE has no dispersion, so it binds large fragments too weakly. A star marks what is adsorbed. Each fragment is alone in its cell on a clean face, where a film that grows is crowded and rough. Energies are electronic, with no zero-point energy unless they say so. The slab is Mo99, with its lowest 45 atoms held, in a cell of 1.67 nm² by 25 Å, with a dipole correction. Its k-mesh is 2×2 shifted for structures and 2×2 shifted for energies, which are extrapolated from a Gaussian smearing of 0.2 eV. Each energy had a search for lower electronic states. rev-vdW-DF2's also tested for a magnet, and the other methods have spin only where it found one. Wavenumbers are with the slab held still, so by the reduced mass the stretch of a bond to one of its atoms is too low, by up to about half where that atom is much the lighter. Reactants and products are each at their lowest found, and apart, from runs that aren't among those timed here. Atoms count as bonded within 1.22 times the sum of their covalent radii plus 0.1 Å, and hollows of different stacking aren't told apart.", "search": "The learned potential PET-MAD began 64 scans, and refined the lowest. Another learned potential climbed from 32 copies of the lowest tops. A second search began from a low pose of MoCp2* that DFT had relaxed. DFT tried 1 of the lowest paths, and a lower one may exist. Moves between sites and conformers are taken to be faster than the step. One calculator jumped between all these structures, which is the likely cause of any warning on its trajectory's energy.", "known_errors": ["Against 15 barriers of small molecules on Ru, Rh, Ir and NiAl, derived from measurements (three are those of functionals that match molecular beams, one of them RPBE), the mean absolute error was 0.41 eV (46% of the mean size) in rev-vdW-DF2, 0.50 (55%) in r²SCAN+rVV10, 0.35 (39%) in optB88-vdW and 0.16 (18%) in RPBE. On average rev-vdW-DF2 put the 7 from the gas 0.56 eV (77%) too low, the 5 splittings on the surface 0.29 eV (31%) too low and the 3 recombinations 0.28 eV (22%) too high. In rev-vdW-DF2, 29 differences between them of over 0.2 eV (0.87 on average) were 58% off, and 86% had the right sign. So rev-vdW-DF2 missed our pass mark (0.2 eV and 25%, with differences under 50% off and 85% right in sign). RPBE met it. Trends between faces are barely tested. No measured case had a halogen, a precursor or a large ligand, or was on Mo or a silicide.", "In all 26 whole reactions that were checked against tabulated enthalpies (of metal halides, carbonyls and RuO₄), all four methods put the way from the gaseous precursor to the film too far uphill, by a mean 1.6 to 1.9 eV a molecule (47% to 57% of the mean size). Their spread doesn't show this error, and how it's shared among the steps is unknown.", "A random 162 steps were searched again on PET-MAD alone, about three times as hard and from another seed. In rev-vdW-DF2 its top was over 0.1 eV lower (about 14% of a typical barrier) in 24, and that much higher in 11. Only 10 of the lower ones were converged saddles that lead to the products, and those were at most 0.5 eV lower.", "As a test of the program alone, VASP made r²SCAN+rVV10 single points on the same structures for 1099 steps of smaller fragments without spin. Its barriers differed from our DFT code's by a mean 0.004 eV (0.6% of their mean size), and by at most 0.03."], "outcome": "On the lowest proposed path DFT couldn't converge this step's saddle, so the barrier is only an estimate, which may be too high or too low. The top is no stationary point: DFT relaxed it with its reacting coordinates held where PET-MAD's path was highest, and with springs on any other bond within the adsorbate that was about to part. ", "reaction_energy_eV": {"rev-vdW-DF2": 1.38, "r²SCAN+rVV10": 1.56, "optB88-vdW": 1.42, "RPBE": 1.4, "range": "0.18 eV, 13% of their mean size (0.18 eV without RPBE)", "signs": "agree"}, "in_rev-vdW-DF2": {"apart": {"MoCp2*": "Mo to 6 Mo; C to 2 Mo (×2); C to 1 Mo (×5); C to 3 Mo (×2); H to 1 Mo (×2)", "O*": "O to 3 Mo", "Mo(Cp)*": "Mo to 6 Mo; C to 1 Mo (×2); C to 3 Mo (×2); H to 1 Mo (×2)", "cyclo[CH(O)CHCHCHCH]*": "O to 2 Mo; C to 1 Mo (×2); C to 2 Mo (×3)"}, "at_the_top": {"bonds_to_the_slab_Å": {"Mo1–Mo(s)": [2.44, 2.71, 2.73, 2.82, 2.87, 3.1], "C2–Mo(s)": [2.39], "C6–Mo(s)": [2.5], "C8–Mo(s)": [2.37, 2.46, 2.6], "H9–Mo(s)": [2.04], "C10–Mo(s)": [2.33, 2.39, 2.59], "H11–Mo(s)": [2.03], "C12–Mo(s)": [2.26], "C16–Mo(s)": [2.64], "O22–Mo(s)": [1.99, 2.02, 2.27]}, "own_bonds_Å": {"Mo1–C2": 2.46, "Mo1–C4": 2.21, "C2–C4": 1.45, "Mo1–C6": 2.43, "C4–C6": 1.44, "C6–C8": 1.49, "C8–H9": 1.15, "C2–C10": 1.49, "C8–C10": 1.55, "C10–H11": 1.16, "C12–C14": 1.43, "C14–C16": 1.43, "C16–C18": 1.42, "C12–C20": 1.47, "C18–C20": 1.41}, "bader_charge_e": -2.48, "bader_charges_e": {"Mo1": 0.31, "C2": -0.25, "C4": -0.19, "C6": -0.23, "C8": -0.35, "C10": -0.36, "C12": -0.18, "C14": -0.1, "C16": -0.17, "C18": -0.07, "C20": -0.14, "O22": -1.07}, "work_function_eV": {"clean": 4.46, "with_it": 4.01}, "d_band_centre_of_the_bonded_atoms_when_clean_eV": -0.19, "largest_move_of_a_slab_atom_Å": 0.18, "wavenumbers_cm-1": "68i 9 77 90 102 121 133 172 179 199 225 250 256 270 287 329 438 493 519 538 560 608 629 662 668 677 700 740 749 774 792 808 826 828 831 842 910 965 982 990 1004 1020 1037 1041 1054 1067 1162 1177 1214 1260 1284 1296 1303 1309 1372 1384 2326 2369 2944 3036 3038 3043 3059 3077 3085 3152"}}, "notes": ["Whatever has over nine atoms other than H is in a wider cell than the rest. Each energy is taken against its own cell's clean slab."], "doubts": ["Some of these results are doubtful; see the notes after them."], "notes_on_the_results": {"doubts": ["MoCp2* has a ring that lies on the slab, and holds its Mo by only one carbon, so it's well on the way to splitting."]}, "run_times": ["a search for a fragment's poses with the learned potential PET-MAD (120 atoms): 1,013 s on 16 vCPUs (AMD EPYC).", "a search for a step's saddles with the learned potential PET-MAD, 2 runs (121 atoms): 4,916 to 4,961 s each on 16 vCPUs (AMD EPYC).", "rev-vdW-DF2 search for a saddle and its ends in our DFT code, with the learned potential PET-MAD choosing the steps, 2 runs (121 atoms): 2,724 to 12,646 s each on 16 vCPUs (AMD EPYC, Intel Xeon).", "rev-vdW-DF2 relaxation of a slab in our DFT code (99 atoms): 82 s on 16 vCPUs (AMD EPYC).", "rev-vdW-DF2 single point on a slab in our DFT code, with a search for lower electronic states, 3 runs (99 to 121 atoms): 57 to 800 s each on 16 vCPUs (AMD EPYC).", "r²SCAN+rVV10 single point on a slab in our DFT code, with a search for lower electronic states, 2 runs (99 to 121 atoms): 197 to 269 s each on 16 vCPUs (AMD EPYC).", "optB88-vdW single point on a slab in our DFT code, with a search for lower electronic states, 2 runs (99 to 121 atoms): 68 to 90 s each on 16 vCPUs (AMD EPYC).", "RPBE single point on a slab in our DFT code, with a search for lower electronic states, 2 runs (99 to 121 atoms): 51 to 76 s each on 16 vCPUs (AMD EPYC, Intel Xeon).", "searches for saddles and their ends with a learned potential, and not DFT (121 atoms): 27 s on one shared H100.", "rev-vdW-DF2 relaxation of a held top in our DFT code, with the learned potential PET-MAD choosing the steps (121 atoms): 188 s on 16 vCPUs (AMD EPYC).", "rev-vdW-DF2 force constants of an adsorbate by finite differences in our DFT code, 4 runs (121 atoms): 1,152 to 1,493 s each on 16 vCPUs (AMD EPYC)."]}